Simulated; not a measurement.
{"formula": "Ni4RhCu4", "space_group": "I4/mmm", "property": "magnetic moments under pressure", "method": {"name": "r²SCAN, from cells of slightly less and more volume with the shape and atoms relaxed, at 0 K", "program": "dft", "known_error": "In our tests of r²SCAN on three strongly magnetic metals, the net moment's fall with pressure was within 12% of the measured one in two of them, but three times too small in YFe₂, and in 29 crystals whose d ln m/d ln V was 1 or more, another meta-GGA found no magnetic order in half, and typically differed by a factor of two in the rest."}, "notes": ["The remaining notes are on the crystal's structure and ground state.", "r²SCAN can give a metal moments that are too large, or that the real one lacks, and can choose the wrong order."], "caution": "The crystal's structure or ground state is in some doubt; see the notes after the results.", "values": {"log_moment_slope_with_log_volume": 2.65, "hydrostatic_bulk_modulus_GPa": 188}, "structure": {"cell": {"a": 7.549, "c": 3.581}, "sites": [["Ni", "8h", 0.3333, 0.3333, 0], ["Rh", "2a", 0, 0, 0], ["Cu", "8i", 0.3353, 0, 0]], "relaxed_in": "r²SCAN", "starting_structure": "a calculated one from the Alexandria database"}, "ground_state": {"method": "r²SCAN", "program": "dft", "energy_above_hull_meV_per_atom": 73, "magnetic_order": "ferromagnetic", "kind_of_order_is_decided_in_this_method": false}, "notes_on_the_results": {"notes": ["With 2% less and more volume (steps of 0.02 in ln V), and the shape and atoms relaxed, in the same magnetic order, the pressure changes by +3.93 and −3.60 GPa, which is a bulk modulus of 188 GPa. Each 1% of volume changes a by 0.32% and c by 0.36%.", "The integral of the spin density's size, which is 0.42 μB per atom, changes by −6.13% when squeezed and by +4.48% when stretched, so d ln m/d ln V is 2.65. The net moment changes by −0.178 and +0.124 μB per formula unit.", "The remaining notes are on the crystal's structure and ground state.", "The magnetic order is undecided, since the lowest states are too close to rank with confidence.", "The ground state leaves out spin–orbit coupling, which is strong on Rh, and can change or remove the moments, and with them the order and any gap."]}, "run_times": {"this_property": ["r²SCAN relaxation in a fixed cell, 7 runs (9 atoms, 1,029 k-points, spin-polarised): from 24 s (1 step) to 53 s (3 steps) on 16 vCPUs (Intel Xeon), summing to 4.0 min."]}}